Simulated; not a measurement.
{"formula": "MgZr5Sb3", "space_group": "P6_3/mcm", "property": "relaxed structure and formation energy", "method": {"name": "r²SCAN", "program": "dft", "known_error": "On compounds other than oxides and halides in our tests, it missed measured formation enthalpies by 0.06 eV per atom and volumes by 1.6% on average. Its competing phases and elements may have used any of our builds. Put on one zero, their energies agreed within 0.13 meV per atom in nine of ten, but about one magnetic run in fifty ended in another state."}, "notes": ["A learned potential took the relaxation's first steps, and DFT finished it. No distortion of lower symmetry was looked for, except any that an order of spins or orbitals brings, so the crystal may be unstable against one.", "In our tests the cohesive energies of 22 transition metals missed by 0.4 eV per atom on average, and a compound carries its elements' errors in proportion.", "The states at the Fermi level are averaged over about 0.1 eV.", "A label such as Zr1 counts that element's sites, in the structure's order.", "The formation energy is relative to hcp Mg, ω-Zr (lower in r²SCAN than its usual form) and rhombohedral Sb.", "Our list of phases has no other structure of this formula, so none was compared."], "structure": {"cell": {"a": 8.71, "c": 5.912}, "sites": [["Mg", "2b", 0, 0, 0], ["Zr", "4d", "1/3", "2/3", 0], ["Zr", "6g", 0.2836, 0, 0.25], ["Sb", "6g", 0.6227, 0, 0.25]], "relaxed_in": "r²SCAN", "before_relaxation": {"source": "a guess, made by putting other elements into another crystal's structure, and relaxing or resizing it with learned potentials", "space_group": "P6_3/mcm", "cell": {"a": 8.733, "c": 5.924}, "sites": [["Mg", "2b", 0, 0, 0], ["Zr", "4d", "1/3", "2/3", 0], ["Zr", "6g", 0.2845, 0, 0.25], ["Sb", "6g", 0.6209, 0, 0.25]]}}, "values": {"formation_energy_eV_per_atom": -0.647, "energy_above_hull_meV_per_atom": 63, "cohesive_energy_eV_per_atom": 4.85, "band_gap_eV": 0.0, "states_at_fermi_level_per_eV_per_atom": 0.49, "unenhanced_sommerfeld_coefficient_mJ_per_K2_per_mol_of_atoms": 1.15, "density_g_per_cm3": 7.23, "volume_Å3_per_atom": 21.58, "magnetic_order": "none", "formation_energy_with_spin_orbit_eV_per_atom": -0.646, "band_gap_with_spin_orbit_eV": 0.0, "states_at_fermi_level_with_spin_orbit_per_eV_per_atom": 0.48, "dimensions_of_bonding": 3, "is_polar": false, "nearest_neighbours_Å": {"Mg–Zr": 2.88, "Zr–Sb": 2.95, "Zr–Zr": 2.96}, "neighbours": {"Mg": "6 Zr at 2.88 Å and 2 Mg at 2.96 Å", "Zr1": "8 Zr (2 at 2.96 and 6 at 3.47 Å) and 6 Sb at 3.11 Å", "Zr2": "2 Mg at 2.88 Å, 5 Sb (1 at 2.95, 2 at 2.96 and 2 at 3.07 Å) and 4 Zr at 3.47 Å", "Sb": "9 Zr at 2.95 to 3.11 Å"}, "shortest_distances_of_other_pairs_Å": {"Mg–Sb": 3.6, "Sb–Sb": 3.65}, "lowest_mixture_of_other_formulas": [{"formula": "Zr2Sb", "space_group": "I4/mmm", "share_of_atoms": 0.667, "formation_energy_eV_per_atom": -0.745, "structure_is_from": "the Materials Project"}, {"formula": "MgZrSb", "space_group": "P4/nmm", "share_of_atoms": 0.333, "formation_energy_eV_per_atom": -0.638, "structure_is_from": "Alexandria"}], "energy_above_that_mixture_meV_per_atom": 63}, "notes_on_the_results": {"notes": ["The values with spin–orbit coupling rest on a further run, with no atom moved. All the others leave it out. The coupling's change in the states at the Fermi level is only rough, above all near a band's edge, since its tetrahedra aren't corrected for the bands' curvature.", "The hull is built from a list of measured and predicted phases of these elements, in the same method. Most of those were relaxed by a learned potential and then loosely by DFT, which in a few left the potential's cell as it was. Where a further search of such a phase's structure and magnetic order ended lower and lowers the hull, that result counts.", "The relaxed crystal is itself among the listed phases, one built by analogy with a form of Zr₅ZnSb₃.", "No lower state came from starting with parallel or opposed spins."]}, "run_times": {"relaxation_and_ground_state": ["The learned potential PET-MAD, first guess at the structure, which DFT may not use (18 atoms): 10 s on 4 vCPUs (Intel Xeon).", "r²SCAN single point, 6 runs (18 atoms): from 18 s (96 k-points, light settings) to 46 s (96 k-points, spin-polarised, light settings) on 4 vCPUs (Intel Xeon), summing to 3.4 min.", "r²SCAN single point, 5 runs (18 atoms): from 12 s to 31 s (both of those: 96 k-points, spin-polarised, light settings) on 16 vCPUs (Intel Xeon), summing to 99 s.", "r²SCAN relaxation (18 atoms, 175 k-points, 5 steps): 15 s on 16 vCPUs (Intel Xeon).", "r²SCAN single point with band energies (18 atoms, 175 k-points, bands at 78 k-points): 34 s on 16 vCPUs (Intel Xeon).", "r²SCAN single point with density of states (18 atoms, 80 k-points, 640-point k-mesh for the density of states): 35 s on 16 vCPUs (Intel Xeon).", "r²SCAN+SOC single point with density of states (18 atoms, 80 k-points, 640-point k-mesh for the density of states): 54 s on 16 vCPUs (Intel Xeon).", "Together these used 77 vCPU-minutes."]}}